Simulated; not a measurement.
{"formula": "Mn3Fe", "space_group": "P2_1/m", "property": "a calculation that gave no result", "of": {"calculation": "magnetocrystalline anisotropy", "settings": {"functional": "r2SCAN", "self-consistent": false}}, "method": {"name": "magnetocrystalline anisotropy, for the crystal as relaxed in r²SCAN", "program": "dft"}, "notes": ["The remaining notes are on the crystal's structure and ground state.", "r²SCAN puts the magnetic metals Cr, Fe and Co too low in energy beside many of their compounds, so one that has been made can seem unstable, most of all where that element is among its competing phases.", "A non-collinear magnetic order, of which none was calculated, may be lower.", "r²SCAN can give a metal moments that are too large, or that the real one lacks, and can choose the wrong order.", "r²SCAN's large moments on Mn made several metals' volumes over 5% too large in our tests."], "structure": {"cell": {"a": 4.716, "b": 4.331, "c": 5.147, "beta": 96.24}, "sites": [["Mn", "2e", 0.1341, 0.25, 0.2111], ["Mn", "2e", 0.64, 0.25, 0.4671], ["Mn", "2e", 0.6422, 0.25, 0.9658], ["Fe", "2e", 0.1337, 0.25, 0.7014]], "relaxed_in": "r²SCAN", "starting_structure": "a calculated one from the Alexandria database"}, "ground_state": {"method": "r²SCAN", "program": "dft", "energy_above_hull_meV_per_atom": 72, "magnetic_order": "antiferromagnetic"}, "notes_on_the_results": {"notes": ["The anisotropy is not settled, since the spins' response to spin–orbit coupling comes out unstable. An unstable response may be the method's fault, or the calculated collinear order may be no minimum.", "The remaining notes are on the crystal's structure and ground state.", "The crystal's relaxation began in space group Pmmn with 8 atoms in the primitive cell, and didn't keep that symmetry.", "Another structure of this formula, one built by analogy with a form of FeNi₃, in space group P4/mmm, lies 23 meV per atom below the crystal."]}, "run_times": {"this_calculation": ["r²SCAN single point with force-theorem magnetic anisotropy, stopped by an error, 3 runs (16 atoms, 192 k-points, spin-polarised): 99 s to 4.7 min each on 16 vCPUs (Intel Xeon), summing to 8.0 min."]}}